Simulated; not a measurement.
{"formula": "Ca2Pt2Si", "space_group": "Fdd2", "property": "plasma frequency and Fermi velocity", "method": {"name": "r²SCAN", "program": "The DFT code and BoltzTraP2 26.3.1", "known_error": "In our tests on 28 metals, its plasma frequencies missed the measured ones by 13% in the median and were mostly too high, most of all in the magnets Fe and FeSn, at 1.7 and 2.6 times the measured."}, "notes": ["BoltzTraP2 interpolated the bands from 485 irreducible k-points. The sums over the Fermi surface are at 300 K, without spin–orbit coupling. The plasma frequency is Drude's, unscreened. All electrons are taken to have one mean free path λ, which isn't calculated. Correlations that make electrons heavier are left out."], "caution": "The crystal's structure or ground state is in some doubt; see the notes after the results.", "structure": {"cell": {"a": 9.749, "b": 15.252, "c": 5.632}, "sites": [["Ca", "16b", 0.0826, 0.2036, 0], ["Pt", "16b", 0.0928, 0.1283, 0.4974], ["Si", "8a", 0, 0, 0.2968]], "relaxed_in": "r²SCAN", "starting_structure": "a calculated one, made by putting other elements into a structure from the Materials Project or the Crystallography Open Database and relaxing it with the learned potential PET-OMat"}, "values": {"plasma_frequency_eV": 2.79, "rms_fermi_velocity_1e5_m_per_s": 4.27, "resistivity_times_mean_free_path_1e-16_ohm_m2": 30.2, "lowest_plasma_frequency_eV": 1.54, "highest_plasma_frequency_eV": 3.86, "resistivity_times_mean_free_path_along_best_axis_1e-16_ohm_m2": 18.0, "resistivity_times_mean_free_path_along_worst_axis_1e-16_ohm_m2": 70.3}, "ground_state": {"method": "r²SCAN", "program": "dft", "energy_above_hull_meV_per_atom": 0, "magnetic_order": "none"}, "notes_on_the_results": {"notes": ["The plasma frequency is 3.86 eV along b, 2.46 along a and 1.54 along c, with a root mean square of 2.79. On their own k-mesh, these sums have 0.34 states per eV and atom at the Fermi level.", "The resistivity times λ is 18.0 × 10⁻¹⁶ Ω m² along b, 33.8 along a and 70.3 along c, with a harmonic mean of 30.2.", "The remaining notes are on the crystal's structure and ground state.", "Learned potentials relaxed some other structures of this formula and put them higher, and DFT didn't calculate them, so one may still be lower."]}, "run_times": {"this_property": ["r²SCAN single point with band energies, 5 runs (10 atoms, 245 k-points): from 14 s (bands at 72 k-points) to 37 s (bands at 485 k-points) on 16 vCPUs (AMD EPYC), summing to 2.3 min.", "BoltzTraP2, band interpolation and Boltzmann transport, 3 runs (10 atoms, 4 bands): from 3 s (485 irreducible k-points) to 4 s (180 irreducible k-points) on 4 vCPUs, summing to 11 s.", "Together these used 37 vCPU-minutes."]}}